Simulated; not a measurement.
{"what": "Modifying a surface, as before an etch: H replaced by Cl, on diamond(100)-(2×1), with one H on each dimer atom", "coverage": "16 exchanges in the cell, which is 15.8 per nm², or 1 for each (1×1) cell of the unreconstructed face", "series": "The coverage changes, through 1, 4, 8, 12 and 16 in the cell.", "method": "Plane-wave PAW DFT in our DFT code, with a smooth cutoff centred on 570 eV, a Γ-centred 3×3 mesh, a dipole correction, and Gaussian smearing of 0.02 eV, extrapolated to zero. Slabs and gases were relaxed in r²SCAN+rVV10. RPBE, rev-vdW-DF2 and HSE06 are single points on the r²SCAN+rVV10 structures and lattice, and of those only rev-vdW-DF2 has dispersion. The cell keeps the untreated lattice, so a modified layer can be strained. Energies have no zero-point, thermal or spin–orbit terms, and none is a barrier. Each slab's energy had a search for lower electronic states, spin-polarised ones included (a lighter one in HSE06). Each gas is the lowest of a few shapes, in each functional's own lowest spin, which needn't be the measured ground state.", "starting_surface": "C₁₂₈H₃₂, over 101.2 Å². The slab was cut from the bulk crystal, with 8 atomic layers and a back of H-ended dimers. The lowest 3 layers and their H are held.", "search": "Basin hopping with short anneals, on the learned potentials PET-MAD-XS and PET-MAD-S (1.6), which have no spin, tried 23,692 structures, with the added atoms on the surface, in its bonds and beneath it. From the lowest, 400 more were tried on another learned potential. The lowest structures from other starting surfaces, at a lower coverage (repeated at other sites) and with other added elements were also tried here, first on a learned potential. The structure shown was missed by this coverage's own search, and taken from another calculation of the same atoms. The surface's own atoms could move, but none was added or lost beyond the exchange, which fixes only the net composition. A structure didn't count if a molecule had come off (but for a hydride that hydrogen bonds hold), if two like added atoms had bonded, if one lay among the held atoms, or if it stood over 6 Å above the starting top. DFT calculated 22 of them and relaxed 10, with PET-MAD-S choosing the optimiser's steps. The lowest in this cell needn't be the real surface's form, nor one that it can reach.", "known_errors": "This kind's check against measurements passed for structures, and missed for energies and levels. In r²SCAN+rVV10, 25 bond lengths of adatoms on metals, Si and Ge were off by a mean 1.3% (0.03 Å), and the commonest site was right in all 30 layers, though for I on Ni(100) the lowest structure was a rebuilt one, and not the measured overlayer. It overbound H, O, Cl and I on metals by a mean 12% of the bond to the free atom (0.41 eV in 14 cases, against a mark of 8%), and by 28% in the four with a halogen. On those 14, rev-vdW-DF2 erred by 12% and RPBE by 5%. They take the lowest calculated coverage, which can be below the measured one. In r²SCAN+rVV10, eight changes of a work function, ionisation energy or electron affinity were off by a mean 38% (0.51 eV, against a mark of 25%), and 11 of 12 measured signs were right. The largest error was 87% (2.6 eV), for O on diamond, where the search found a rebuilt layer that the real surface needn't have. No binding energy was checked on a semiconductor. Against nine measured enthalpies of reactions among main-group gases, the bare electronic energies were off by a mean 2% (0.16 eV) in r²SCAN+rVV10, 8% in RPBE, 5% in rev-vdW-DF2 and 2% in HSE06. Against four of tungsten's fluorides, which also lack spin–orbit coupling, r²SCAN+rVV10 overbound by a mean 7% (0.9 eV). Removal energies haven't been checked against measurements, and aren't etch rates. They can jump by several eV between coverages, with how well the hole heals. Of about 1,600 whose remaining atoms another calculation also reached, a fifth were over 10% lower with the rest in its lowest known form. RPBE's removal energies can be far below the others'. In one test each on Si, TiN and HfO₂, relaxing the slabs in RPBE at its own volume raised them by 1, 5 and 19% (up to 0.65 eV), which closed under a fifth of that difference. A second search, twice as hard and from another seed, ended over 0.05 eV a cell above or below the first in 3 of 78 plain overlayers, and in 33 of 76 rebuilt layers. Those 33 differed by a median 3% of the mean reaction energy (0.04 eV), and four by over 10%. On the same structures and one k-point, VASP differed from our DFT code by a mean 0.7% in both 173 reaction energies (0.01 eV) and 100 removal energies (0.03 eV). Lower structures can still have been missed. A rebuilt layer's shift of levels depends on the structure that its search ended in, which all the methods share. In 76 such layers a second search moved it by a mean 22% (0.24 eV) in r²SCAN+rVV10, and by up to 2 eV, with a change of sign. It moved 78 plain overlayers' shifts by a mean 4%, and seven of those by 0.05 to 0.5 eV.", "lowest_structure_in_r²SCAN+rVV10": "Back bonds broken in the cell, besides those of the atoms that were exchanged: 24. Added atoms that lie beneath a neighbour: 0. Atoms other than H, N, O, S and halogens that lie over 1.2 Å from the starting places that they best match: 16 C (up to 3.6 Å; 16 lifted by over 1.5 Å, and at most 3.4). With so many moved, another matching of the atoms could give far fewer broken and new bonds. New bonds among the surface's own atoms: 8 C–C.", "reaction_energies_eV (negative is downhill)": [{"reaction": "H(surface) + HCl(g) → Cl(surface) + H₂(g)", "mean_from_the_starting_surface": {"r²SCAN+rVV10": 1.9, "RPBE": 2.07, "rev-vdW-DF2": 1.83, "HSE06": 2.27}, "methods_on_its_sign": "they agree", "mean_from_12_to_16_in_the_cell": {"r²SCAN+rVV10": 3.09, "RPBE": 2.39, "rev-vdW-DF2": 3.11, "HSE06": 3.66}}, {"reaction": "H(surface) + 1/2 Cl₂(g) → Cl(surface) + 1/2 H₂(g)", "mean_from_the_starting_surface": {"r²SCAN+rVV10": 0.94, "RPBE": 1.17, "rev-vdW-DF2": 0.97, "HSE06": 1.29}, "methods_on_its_sign": "they agree"}], "taking_off_an_atom": {"about": "The energy to take one atom of the surface into the gas, alone or with ligands from within 5 Å. PET-MAD-S ranked up to 12 unlike atoms that have enough within that reach, mostly with only their own and the nearest others, and DFT relaxed what the easiest of those left behind. That had no further search, so each value is an upper bound on its reaction's energy in this cell. A lone atom was taken from a modified site. Bonds and moves are net changes, since a like atom can drop into the hole. Only these products were tried.", "from_this_surface": [{"leaves_as": "CCl₂(g)", "its_unpaired_electrons_in_r²SCAN+rVV10": 0, "energy_eV": {"r²SCAN+rVV10": 6.43, "RPBE": 4.11, "rev-vdW-DF2": 6.0, "HSE06": 5.96}, "methods_on_the_sign": "they agree", "bonds_cut": {"C–C": 2}, "its_ligands": "It had 2 of its 2 ligands already.", "atoms_tried": 10, "largest_move_of_the_rest_Å": 0.44}, {"leaves_as": "CCl₄(g)", "its_unpaired_electrons_in_r²SCAN+rVV10": 0, "energy_eV": {"r²SCAN+rVV10": 5.41, "RPBE": 2.33, "rev-vdW-DF2": 5.14, "HSE06": 4.02}, "methods_on_the_sign": "they agree", "bonds_cut": {"C–C": 2, "C–Cl": 3}, "net_bonds_gained_by_the_rest": {"C–C": 1}, "its_ligands": "It had 1 of its 4 ligands, and took 3 from other atoms.", "atoms_tried": 10, "largest_move_of_the_rest_Å": 1.58}], "from_the_starting_surface": [{"leaves_as": "CH(g)", "its_unpaired_electrons_in_r²SCAN+rVV10": 1, "energy_eV": {"r²SCAN+rVV10": 10.74, "RPBE": 10.02, "rev-vdW-DF2": 10.79, "HSE06": 11.13}, "methods_on_the_sign": "they agree", "bonds_cut": {"C–C": 3}, "its_ligands": "It had 1 of its 1 ligand already.", "atoms_tried": 3, "largest_move_of_the_rest_Å": 0.38}]}, "the_modified_layer": {"about": "All in r²SCAN+rVV10, as means over each group. For the surface's own atoms, two numbers are the values before and after the modification. Bonds are judged by distance. A back bond joins two of the starting surface's atoms, other than H and terminal groups, and counts as broken once it's 25% longer or another atom has gone into it. ICOHP (more negative for a stronger covalent bond, and not a bond energy) and the bond order ICOBI come from our DFT code's own, still provisional projection, and compare only between bonds of the same elements. Bader's charges are left out where their basins are in doubt. Löwdin's depend on the projection, and show only trends.", "added_atoms": [{"atoms": "16 Cl, bonded to 1 C", "height_over_those_Å": 1.39, "Bader_charge_e": -0.19, "Löwdin_charge_e": 0.04, "Cl–C": {"length_Å": 1.767, "range_Å": [1.72, 1.83], "ICOHP_eV": -8.53, "ICOBI": 0.98}}], "lowest_and_highest_added_atom_over_the_starting_top_Å": [-1.22, 3.18], "mean_distance_to_the_nearest_like_added_atom_Å": {"Cl": 3.11}, "the_surface's_atoms": [{"atoms": "5 C, bonded to 1 Cl of the added atoms", "rise_Å": -0.2, "Bader_charge_e": [0.01, 0.12], "change_of_Löwdin_charge_e": 0.01, "back_bonds_an_atom": {"before": 4.0, "kept": 2.0, "broken": 2.0, "new": {"C": 1.0}}, "kept_back_bonds": {"to": "C", "length_Å": [1.561, 1.533], "ICOHP_eV": [-10.3, -10.83], "ICOBI": [0.949, 0.957]}}, {"atoms": "5 lifted C, bonded to 1 Cl of the added atoms", "rise_Å": 3.27, "Bader_charge_e": [0.01, 0.12], "change_of_Löwdin_charge_e": 0.02, "size_of_the_Hirshfeld_moment_μB": [0, 0.06], "back_bonds_an_atom": {"before": 4.0, "kept": 2.0, "broken": 2.0}, "kept_back_bonds": {"to": "C", "length_Å": [1.538, 1.409], "ICOHP_eV": [-10.65, -15.42], "ICOBI": [0.973, 1.334]}}, {"atoms": "3 lifted C, bonded to 2 Cl of the added atoms", "rise_Å": 3.38, "Bader_charge_e": [0.01, 0.26], "change_of_Löwdin_charge_e": 0.07, "back_bonds_an_atom": {"before": 4.0, "kept": 2.0, "broken": 2.0}, "kept_back_bonds": {"to": "C", "length_Å": [1.538, 1.506], "ICOHP_eV": [-10.65, -12.05], "ICOBI": [0.973, 1.011]}}], "broken_back_bonds_in_the_cell": 24, "the_cell's_net_and_summed_absolute_moments_μB": {"after": [-0.0, 5.7]}}, "levels_eV": {"about": "The edges are the highest filled and lowest empty levels on the mesh, from the vacuum over the top face. The whole slab's are often states of its untreated back, so the upper half's take only levels with a third or more of their weight above about the starting slab's middle, and can jump by 1 eV or more as a level crosses that share. They are a thin slab's, which may be surface states, and aren't the bulk's ionisation energy or electron affinity.", "edges": {"r²SCAN+rVV10": {"before": {"whole_slab": [-4.39, -0.44], "upper_half": [-4.39, -0.44]}, "after": {"whole_slab": [-5.42, -4.66], "upper_half": [-5.42, -4.66]}}, "HSE06": {"before": {"whole_slab": [-4.87, -0.55], "upper_half": [-4.87, -0.55]}, "after": {"whole_slab": [-5.64, -4.47], "upper_half": [-5.64, -4.47]}}}, "rise_of_the_vacuum_level_over_the_held_atoms'_potential": {"r²SCAN+rVV10": 2.9, "RPBE": 2.69, "rev-vdW-DF2": 2.55, "HSE06": 2.99}}, "other_structures": {"others_that_r²SCAN+rVV10_relaxed_to_within_0.01_to_0.2_eV_a_cell": 0, "some_with_other_sites_or_bonds (which needn't be the next lowest)": [{"r²SCAN+rVV10_energy_above_this_one_eV_a_cell": 0.73, "added_atoms": "16 Cl bonded to 1 C. Broken bonds of the surface's own: 20. New ones: 8."}]}, "structure": {"about": "Relaxed in r²SCAN+rVV10, in Cartesian Å, and without its 80 deepest atoms.", "cell": [[10.062, 0.0, 0.0], [0.0, 10.062, 0.0], [0.0, 0.0, 28.0]], "added": ["Cl 8.80 4.98 13.31", "Cl 3.77 5.35 13.28", "Cl 1.17 9.91 13.26", "Cl 6.38 9.91 13.26", "Cl 8.80 1.51 12.86", "Cl 3.77 1.41 12.82", "Cl 6.20 3.59 12.77", "Cl 1.35 3.59 12.77", "Cl 3.77 8.47 12.50", "Cl 1.13 6.65 12.49", "Cl 6.42 6.65 12.49", "Cl 3.77 7.46 8.99", "Cl 3.77 2.40 8.94", "Cl 8.80 2.37 8.92", "Cl 6.65 7.37 8.91", "Cl 0.89 7.37 8.91"], "others": ["C 3.77 0.01 11.67", "C 6.30 5.02 11.67", "C 1.25 5.02 11.67", "C 8.80 4.92 11.59", "C 3.77 5.13 11.57", "C 6.31 0.12 11.56", "C 1.24 0.12 11.56", "C 8.80 0.47 11.49", "C 7.58 4.91 10.91", "C 10.03 4.91 10.91", "C 2.46 0.08 10.91", "C 5.08 0.08 10.91", "C 5.00 5.03 10.90", "C 2.54 5.03 10.90", "C 7.56 0.18 10.88", "C 10.05 0.18 10.88", "C 7.57 4.87 9.50", "C 10.04 4.87 9.50", "C 2.52 4.87 9.50", "C 5.03 4.87 9.50", "C 2.49 0.02 9.48", "C 5.06 0.02 9.48", "C 7.55 10.00 9.47", "C 10.06 10.00 9.47", "C 6.29 4.77 8.82", "C 1.26 4.77 8.82", "C 3.77 4.89 8.81", "C 8.80 4.94 8.81", "C 3.77 10.01 8.81", "C 8.80 9.87 8.80", "C 6.29 10.03 8.79", "C 1.25 10.03 8.79", "C 3.77 9.64 7.36", "C 6.29 9.64 7.35", "C 8.80 4.61 7.35", "C 1.25 9.64 7.35", "C 3.77 4.59 7.35", "C 6.29 4.55 7.34", "C 1.26 4.55 7.34", "C 8.80 9.58 7.34", "C 3.77 8.01 7.32", "C 6.33 8.01 7.30", "C 1.22 8.01 7.30", "C 8.80 2.97 7.29", "C 3.77 2.97 7.28", "C 6.29 2.99 7.22", "C 1.26 2.99 7.22", "C 8.80 8.03 7.18", "C 5.03 4.95 6.54", "C 5.03 9.99 6.54", "C 2.52 4.95 6.54", "C 2.51 9.99 6.54", "C 7.55 4.96 6.54", "C 10.06 4.96 6.54", "C 5.04 7.64 6.53", "C 2.51 7.64 6.53", "C 7.55 9.99 6.53", "C 0.00 9.99 6.53", "C 7.55 2.61 6.50", "C 10.06 2.61 6.50", "C 5.03 2.61 6.50", "C 2.51 2.61 6.50", "C 7.55 7.65 6.46", "C 10.06 7.65 6.46"]}, "run_times": ["r²SCAN+rVV10 relaxation of the starting surface in our DFT code, with other functionals' single points (160 atoms): 915 s on 16 vCPUs (Intel Xeon).", "r²SCAN+rVV10 relaxations of a gas in our DFT code, with other functionals' single points, 6 runs (2 to 5 atoms): 29 to 1,543 s each on 8 vCPUs (AMD EPYC).", "relaxations with the treatment undone, on the learned potential PET-MAD-S (1.6): 128 s on 16 vCPUs (Intel Xeon 6975P-C).", "r²SCAN+rVV10 relaxations of the surfaces that products leave behind, in our DFT code, with other functionals' single points, 2 runs (155 to 158 atoms): 6,052 to 8,819 s each on 16 vCPUs (AMD EPYC 9755, Intel Xeon).", "HSE06 single points in our DFT code, from r²SCAN+rVV10's states, 2 runs (155 to 158 atoms): 101 to 138 s each on one H100.", "a look for atoms to remove, on the learned potential PET-MAD-S (1.6): 74 s on 16 vCPUs (Intel Xeon).", "basin hopping on the learned potentials PET-MAD-XS and PET-MAD-S (1.6), 2 runs (160 atoms): 8,513 to 10,933 s each on 16 vCPUs (AMD EPYC).", "random changes to structures, with no calculation, 2 runs: 14 to 16 s each on 4 vCPUs (AMD EPYC, Intel Xeon).", "relaxations with a learned potential, and not DFT, 4 runs (160 atoms): 2 to 36 s each on one shared H100.", "r²SCAN+rVV10 relaxations of a coverage's candidates in our DFT code, with other functionals' single points, 3 runs (160 atoms): 1,230 to 5,081 s each on 16 vCPUs (AMD EPYC 9755, Intel Xeon)."]}